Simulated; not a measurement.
{"series": "Selective deposition: a layer of each inhibitor on bare Cu(111)", "what_changes": "the inhibitor", "about": "These values are gathered from the members' own records, and the series may have further members that aren't given here. A pair of members is compared in the methods that have both. The methods disagree on it if two put it in opposite orders, each by more than any stated margin, and it's otherwise too close to tell if one is within that margin. Signs are counted likewise. A percentage is null where the mean size is within the margin. Agreement between methods doesn't show that they're right.", "quantities": [{"quantity": "the energy of adding the first molecule, in eV", "methods_and_checks": ["Plane-wave PAW DFT on slabs in the DFT code, with no zero-point terms. Learned potentials proposed the packings, r²SCAN+rVV10 relaxed them, and any other method is a single point on those. Each energy is that of its own equation, and the full layer is by our own criterion. A lower packing may exist. This method's transition states missed our check against measurements: r²SCAN+rVV10 put 18 of 19, mostly of small molecules on silicon and metals, lower against the gas than experiments do, and was off by 0.38 eV on average (76% of their mean size, or 3.7 decades in a rate at 250 °C), and rev-vdW-DF2 by 0.30 eV (59%). A second check judged r²SCAN+rVV10's mean errors by pass marks that we fixed beforehand. Its measurements are mostly of small molecules, and its desorptions mostly of weakly bound ones, near 200 K. The 55 free-energy barriers to desorption from metals were 22% off, mostly too high, which passes, but is no better than guessing one value for all (rev-vdW-DF2 was 30% off, mostly too low, and misses). Without Au and Ag r²SCAN+rVV10's error is 32%, which would miss. The 31 on bare oxides and graphite were 18% off, which passes (rev-vdW-DF2 was 29% off, and misses). The 20 prefactors of desorption were 1.5 decades off, mostly too high, which only just passes, but is no better than guessing one value for all. The 16 free-energy barriers to a first reaction on metals were 26% off, mostly too low, which misses (rev-vdW-DF2 was 26% off, mostly too low, and misses). The 14 free-energy barriers to a layer's decomposition on metals were 51% off, mostly too high, which misses, and is no better than guessing one value for all (rev-vdW-DF2 was 50% off, and misses). The worst was four times too high, in a perfect layer that left its fragments no free site, and 3 more layers gave no value. The 10 chances that a precursor reacts at a collision were 4.2 decades off, too high in 8, which misses, and is no better than guessing one value for all (rev-vdW-DF2 was 4.0 decades off, too high in 8, and misses). About half of those references are our estimates from the dose that saturates a face, whereas the calculation is for its best site. The 12 chances that H₂ or CH₄ reacts at a collision with a metal were 1.6 decades off, too high in 12, which passes (rev-vdW-DF2 was 1.0 decades off, too high in 10, and passes). The 43 full layers' densities were 27% off, which misses. On metals the outcome was right for 42 of 43 molecules that react on heating, and 18 of 27 that leave whole, which misses. Another 5 of its slowest cases hadn't ended. No rate was checked for a precursor of Mo, Ru or Hf, on a native oxide, or for any precursor on a layer. The agreement is also counted without RPBE, for lack of a dispersion term. These are calculated steps on ideal slabs, and no forecast of whether or where a film grows, even where the methods agree. A rule that we built on such steps called 22 of 50 published cases of selective deposition rightly (44%), where always saying “no selectivity” gets 25."], "members": [{"member": "AcOH [acetic acid]", "note": "AcOH → C₂H₃O₂* + ½ H₂ (scission of its O–H bond), up to 6.7 per nm².", "r²SCAN+rVV10": -0.81, "rev-vdW-DF2": -0.52, "optB88-vdW": -0.62, "RPBE": 0.19}, {"member": "BuCCH [1-hexyne]", "note": "BuCCH → C₆H₉* + ½ H₂ (scission of its C–H bond), up to 6.1 per nm².", "r²SCAN+rVV10": -1.28, "rev-vdW-DF2": -0.9, "optB88-vdW": -0.93, "RPBE": 0.27}, {"member": "BuCHCH₂ [1-hexene]", "note": "BuCHCH₂ → C₆H₁₁* + ½ H₂ (scission of one of its C–H bonds), up to 2.7 per nm². Its own record lists a doubt.", "rev-vdW-DF2": -0.03, "optB88-vdW": -0.07, "RPBE": 1.41}, {"member": "BuCN [pentanenitrile]", "note": "BuCN → C₅H₈N* + ½ H₂ (scission of one of its C–H bonds), up to 6.1 per nm². Its own record lists a doubt.", "r²SCAN+rVV10": -0.04, "rev-vdW-DF2": 0.28, "optB88-vdW": 0.23, "RPBE": 1.43}, {"member": "BuNH₂ [butylamine]", "note": "BuNH₂ → C₄H₁₀N* + ½ H₂ (scission of its N–H bond), up to 6.1 per nm². Its own record lists a doubt.", "r²SCAN+rVV10": -0.4, "rev-vdW-DF2": -0.15, "optB88-vdW": -0.24, "RPBE": 0.94}, {"member": "BuPO₃H₂ [butylphosphonic acid]", "note": "BuPO₃H₂ → PC₄H₁₀O₃* + ½ H₂ (scission of its O–H bond), up to 5.4 per nm².", "r²SCAN+rVV10": -1.5, "rev-vdW-DF2": -1.01, "optB88-vdW": -1.19, "RPBE": 0.37}, {"member": "BuSH [butanethiol]", "note": "BuSH → C₄H₉S* + ½ H₂ (scission of its S–H bond), up to 6.1 per nm².", "r²SCAN+rVV10": -1.59, "rev-vdW-DF2": -1.2, "optB88-vdW": -1.23, "RPBE": -0.04}, {"member": "CF₃COOH [trifluoroacetic acid]", "note": "CF₃COOH → C₂O₂F₃* + ½ H₂ (scission of its O–H bond), up to 6.1 per nm².", "r²SCAN+rVV10": -0.92, "rev-vdW-DF2": -0.62, "optB88-vdW": -0.74, "RPBE": 0.07}, {"member": "CF₃C₂H₄SH [3,3,3-trifluoropropanethiol]", "note": "CF₃C₂H₄SH → C₃H₄SF₃* + ½ H₂ (scission of its S–H bond), up to 6.1 per nm².", "r²SCAN+rVV10": -1.41, "rev-vdW-DF2": -1.07, "optB88-vdW": -1.13, "RPBE": -0.1}, {"member": "EtI [iodoethane]", "note": "EtI → C₂H₅* + I*, up to 2.7 per nm².", "r²SCAN+rVV10": -1.86, "rev-vdW-DF2": -1.28, "optB88-vdW": -1.25, "RPBE": -0.12}, {"member": "EtOH [ethanol]", "note": "EtOH → C₂H₅O* + ½ H₂ (scission of its O–H bond), up to 4.7 per nm².", "r²SCAN+rVV10": -0.61, "rev-vdW-DF2": -0.32, "optB88-vdW": -0.41, "RPBE": 0.53}, {"member": "EtSH [ethanethiol]", "note": "EtSH → C₂H₅S* + ½ H₂ (scission of its S–H bond), up to 6.1 per nm².", "r²SCAN+rVV10": -1.36, "rev-vdW-DF2": -1.1, "optB88-vdW": -1.13, "RPBE": -0.32}, {"member": "Et₂S [diethyl sulfide]", "note": "Et₂S → C₄H₉S* + ½ H₂ (scission of one of its C–H bonds), up to 2.7 per nm². Its own record lists a doubt.", "r²SCAN+rVV10": -0.41, "rev-vdW-DF2": -0.05, "optB88-vdW": -0.04, "RPBE": 1.2}, {"member": "Et₂S₂ [diethyl disulfide]", "note": "Et₂S₂ → 2 C₂H₅S*, up to 2.7 per nm².", "r²SCAN+rVV10": -2.93, "rev-vdW-DF2": -2.27, "optB88-vdW": -2.3, "RPBE": -0.79}, {"member": "FC₆H₄NH₂ [4-fluoroaniline]", "note": "FC₆H₄NH₂ → C₆H₅NF* + ½ H₂ (scission of its N–H bond), up to 5.4 per nm². Its own record lists a doubt.", "r²SCAN+rVV10": -0.48, "rev-vdW-DF2": -0.09, "optB88-vdW": -0.16, "RPBE": 1.35}, {"member": "HBpin [pinacolborane]", "note": "HBpin → BC₆H₁₂O₂* + ½ H₂ (scission of its B–H bond), up to 2.7 per nm².", "r²SCAN+rVV10": -0.49, "rev-vdW-DF2": -0.21, "optB88-vdW": -0.27, "RPBE": 0.78}, {"member": "HCOOH [formic acid]", "note": "HCOOH → CHO₂* + ½ H₂ (scission of its O–H bond), up to 6.7 per nm².", "r²SCAN+rVV10": -0.81, "rev-vdW-DF2": -0.52, "optB88-vdW": -0.62, "RPBE": 0.13}, {"member": "Hacac [acetylacetone (enol)]", "note": "Hacac → C₅H₇O₂* + ½ H₂ (scission of its O–H bond), up to 2.7 per nm².", "r²SCAN+rVV10": -0.77, "rev-vdW-DF2": -0.24, "optB88-vdW": -0.4, "RPBE": 1.12}, {"member": "HexSH [hexanethiol]", "note": "HexSH → C₆H₁₃S* + ½ H₂ (scission of its S–H bond), up to 6.1 per nm².", "r²SCAN+rVV10": -1.84, "rev-vdW-DF2": -1.42, "optB88-vdW": -1.51, "RPBE": -0.01}, {"member": "Hhfac [hexafluoroacetylacetone (enol)]", "note": "Hhfac → C₅HO₂F₆* + ½ H₂ (scission of its O–H bond), up to 2.7 per nm².", "r²SCAN+rVV10": -0.8, "rev-vdW-DF2": -0.25, "optB88-vdW": -0.47, "RPBE": 1.11}, {"member": "Hthd [2,2,6,6-tetramethyl-3,5-heptanedione (enol)]", "note": "Hthd → C₁₁H₁₉O₂* + ½ H₂ (scission of its O–H bond), up to 1.3 per nm².", "r²SCAN+rVV10": -1.0, "rev-vdW-DF2": -0.41, "optB88-vdW": -0.68, "RPBE": 1.52}, {"member": "IMe [1,3-dimethylimidazol-2-ylidene]", "note": "IMe → C₅H₇N₂* + ½ H₂ (scission of one of its C–H bonds), up to 3.4 per nm².", "r²SCAN+rVV10": -1.26, "rev-vdW-DF2": -0.97, "optB88-vdW": -1.02, "RPBE": 0.17}, {"member": "IiPr [1,3-diisopropylimidazol-2-ylidene]", "note": "IiPr → IiPr*, up to 1.3 per nm².", "r²SCAN+rVV10": -2.29, "rev-vdW-DF2": -1.96, "optB88-vdW": -2.12, "RPBE": -0.34}, {"member": "MeSH [methanethiol]", "note": "MeSH → CH₃S* + ½ H₂ (scission of its S–H bond), up to 6.1 per nm².", "r²SCAN+rVV10": -1.26, "rev-vdW-DF2": -0.99, "optB88-vdW": -0.99, "RPBE": -0.29}, {"member": "MeSO₃H [methanesulfonic acid]", "note": "MeSO₃H → CH₃SO₃* + ½ H₂ (scission of its O–H bond), up to 5.4 per nm².", "r²SCAN+rVV10": -1.39, "rev-vdW-DF2": -0.95, "optB88-vdW": -1.07, "RPBE": 0.04}, {"member": "NMe₃ [trimethylamine]", "note": "NMe₃ → C₃H₈N* + ½ H₂ (scission of one of its C–H bonds), up to 2.7 per nm². Its own record lists a doubt.", "r²SCAN+rVV10": -0.06, "rev-vdW-DF2": 0.21, "optB88-vdW": 0.18, "RPBE": 1.33}, {"member": "OctPO₃H₂ [octylphosphonic acid]", "note": "OctPO₃H₂ → PC₈H₁₈O₃* + ½ H₂ (scission of its O–H bond), up to 5.4 per nm².", "r²SCAN+rVV10": -1.92, "rev-vdW-DF2": -1.31, "optB88-vdW": -1.59, "RPBE": 0.8}, {"member": "OctSH [1-octanethiol]", "note": "OctSH → C₈H₁₇S* + ½ H₂ (scission of its S–H bond), up to 6.1 per nm².", "r²SCAN+rVV10": -2.06, "rev-vdW-DF2": -1.6, "optB88-vdW": -1.74, "RPBE": 0.22}, {"member": "PhCOOH [benzoic acid]", "note": "PhCOOH → C₇H₅O₂* + ½ H₂ (scission of its O–H bond), up to 5.4 per nm².", "r²SCAN+rVV10": -0.91, "rev-vdW-DF2": -0.62, "optB88-vdW": -0.77, "RPBE": 0.12}, {"member": "PhNMe₂ [N,N-dimethylaniline]", "note": "PhNMe₂ → C₈H₁₀N* + ½ H₂ (scission of one of its C–H bonds), up to 2.0 per nm². Its own record lists a doubt.", "r²SCAN+rVV10": -0.45, "rev-vdW-DF2": -0.14, "optB88-vdW": -0.26, "RPBE": 1.58}, {"member": "PhPO₃H₂ [phenylphosphonic acid]", "note": "PhPO₃H₂ → PC₆H₆O₃* + ½ H₂ (scission of its O–H bond), up to 4.7 per nm².", "r²SCAN+rVV10": -1.7, "rev-vdW-DF2": -1.18, "optB88-vdW": -1.37, "RPBE": 0.58}, {"member": "PhSH [benzenethiol]", "note": "PhSH → C₆H₅S* + ½ H₂ (scission of its S–H bond), up to 5.4 per nm².", "r²SCAN+rVV10": -1.88, "rev-vdW-DF2": -1.42, "optB88-vdW": -1.44, "RPBE": 0.14}, {"member": "Si(nBu)(OH)₃ [butyltrihydroxysilane]", "note": "Si(nBu)(OH)₃ → SiC₄H₁₁O₃* + ½ H₂ (scission of its O–H bond), up to 5.4 per nm².", "r²SCAN+rVV10": -1.2, "rev-vdW-DF2": -0.73, "optB88-vdW": -0.9, "RPBE": 0.8}, {"member": "Si(nPr)(OMe)₃ [trimethoxy(propyl)silane]", "note": "Si(nPr)(OMe)₃ → SiC₆H₁₅O₃* + ½ H₂ (scission of one of its C–H bonds), up to 2.0 per nm². Its own record lists a doubt.", "r²SCAN+rVV10": -0.35, "rev-vdW-DF2": 0.07, "optB88-vdW": -0.09, "RPBE": 2.03}, {"member": "Si(nPr)Cl₃ [trichloro(propyl)silane]", "note": "Si(nPr)Cl₃ → SiC₃H₇Cl₂* + Cl*, up to 2.0 per nm².", "r²SCAN+rVV10": -1.51, "rev-vdW-DF2": -1.01, "optB88-vdW": -1.06, "RPBE": 0.6}, {"member": "SiH₃(nBu) [butylsilane]", "note": "SiH₃(nBu) → SiC₄H₁₁* + ½ H₂ (scission of its Si–H bond), up to 6.1 per nm². Its own record lists a doubt.", "r²SCAN+rVV10": -1.2, "rev-vdW-DF2": -0.78, "optB88-vdW": -0.72, "RPBE": 0.37}, {"member": "SiMe(NMe₂)₃ [tris(dimethylamino)(methyl)silane]", "note": "SiMe(NMe₂)₃ → SiC₇H₂₀N₃* + ½ H₂ (scission of one of its C–H bonds), up to 2.0 per nm². Its own record lists a doubt.", "r²SCAN+rVV10": -0.23, "rev-vdW-DF2": 0.24, "optB88-vdW": 0.15, "RPBE": 2.32}, {"member": "SiMe₂(NMe₂)₂ [bis(dimethylamino)dimethylsilane]", "note": "SiMe₂(NMe₂)₂ → SiC₆H₁₇N₂* + ½ H₂ (scission of one of its C–H bonds), up to 2.0 per nm². Its own record lists a doubt.", "r²SCAN+rVV10": -0.42, "rev-vdW-DF2": 0.03, "optB88-vdW": -0.05, "RPBE": 2.12}, {"member": "SiMe₂(nBu)(NMe₂) [butyl(dimethylamino)dimethylsilane]", "note": "SiMe₂(nBu)(NMe₂) → SiC₈H₂₀N* + ½ H₂ (scission of one of its C–H bonds), up to 1.3 per nm².", "r²SCAN+rVV10": -0.7, "rev-vdW-DF2": -0.22, "optB88-vdW": -0.32, "RPBE": 1.89}, {"member": "SiMe₂(nOct)(NMe₂) [(dimethylamino)dimethyl(octyl)silane]", "note": "SiMe₂(nOct)(NMe₂) → SiC₁₂H₂₈N* + ½ H₂ (scission of one of its C–H bonds), up to 1.3 per nm².", "r²SCAN+rVV10": -1.18, "rev-vdW-DF2": -0.66, "optB88-vdW": -0.91, "RPBE": 2.17}, {"member": "SiMe₂(tBu)(NMe₂) [(tert-butyl)(dimethylamino)dimethylsilane]", "note": "SiMe₂(tBu)(NMe₂) → SiC₈H₂₀N* + ½ H₂ (scission of one of its C–H bonds), up to 2.7 per nm². Its own record lists a doubt.", "r²SCAN+rVV10": -0.02, "rev-vdW-DF2": 0.16, "optB88-vdW": 0.01, "RPBE": 1.51}, {"member": "SiMe₂Cl₂ [dichlorodimethylsilane]", "note": "SiMe₂Cl₂ → SiC₂H₆Cl* + Cl*, up to 2.0 per nm². Its own record lists a doubt.", "r²SCAN+rVV10": -1.19, "rev-vdW-DF2": -0.73, "optB88-vdW": -0.75, "RPBE": 0.66}, {"member": "SiMe₃(NEt₂) [(diethylamino)trimethylsilane]", "note": "SiMe₃(NEt₂) → SiC₇H₁₈N* + ½ H₂ (scission of one of its C–H bonds), up to 1.3 per nm². Its own record lists a doubt.", "r²SCAN+rVV10": -0.14, "rev-vdW-DF2": -0.07, "optB88-vdW": -0.23, "RPBE": 1.19}, {"member": "SiMe₃(NHSiMe₃) [hexamethyldisilazane]", "note": "SiMe₃(NHSiMe₃) → Si₂C₆H₁₈N* + ½ H₂ (scission of one of its C–H bonds), up to 2.7 per nm². Its own record lists a doubt.", "r²SCAN+rVV10": -0.26, "rev-vdW-DF2": 0.14, "optB88-vdW": 0.06, "RPBE": 1.96}, {"member": "SiMe₃(NMe₂) [(dimethylamino)trimethylsilane]", "note": "SiMe₃(NMe₂) → SiC₅H₁₄N* + ½ H₂ (scission of one of its C–H bonds), up to 2.7 per nm². Its own record lists a doubt.", "r²SCAN+rVV10": -0.1, "rev-vdW-DF2": 0.21, "optB88-vdW": 0.15, "RPBE": 1.74}, {"member": "SiMe₃(OMe) [methoxytrimethylsilane]", "note": "SiMe₃(OMe) → SiC₄H₁₁O* + ½ H₂ (scission of one of its C–H bonds), up to 2.7 per nm². Its own record lists a doubt.", "r²SCAN+rVV10": -0.13, "rev-vdW-DF2": 0.27, "optB88-vdW": 0.24, "RPBE": 1.67}, {"member": "SiMe₃Cl [chlorotrimethylsilane]", "note": "SiMe₃Cl → SiC₃H₉* + Cl*, up to 2.0 per nm². Its own record lists a doubt.", "r²SCAN+rVV10": -1.02, "rev-vdW-DF2": -0.57, "optB88-vdW": -0.6, "RPBE": 0.78}, {"member": "SiPh(OMe)₃ [trimethoxy(phenyl)silane]", "note": "SiPh(OMe)₃ → SiC₉H₁₃O₃* + ½ H₂ (scission of one of its C–H bonds), up to 2.0 per nm². Its own record lists a doubt.", "r²SCAN+rVV10": -0.49, "rev-vdW-DF2": 0.03, "optB88-vdW": -0.14, "RPBE": 2.21}, {"member": "acetone", "note": "acetone → C₃H₅O* + ½ H₂ (scission of one of its C–H bonds), up to 4.7 per nm². Its own record lists a doubt.", "r²SCAN+rVV10": -0.28, "rev-vdW-DF2": 0.11, "optB88-vdW": 0.1, "RPBE": 1.27}, {"member": "aniline", "note": "aniline → C₆H₆N* + ½ H₂ (scission of its N–H bond), up to 5.4 per nm². Its own record lists a doubt.", "r²SCAN+rVV10": -0.46, "rev-vdW-DF2": -0.1, "optB88-vdW": -0.18, "RPBE": 1.34}, {"member": "benzaldehyde", "note": "benzaldehyde → C₇H₅O* + ½ H₂ (scission of one of its C–H bonds), up to 4.7 per nm². Its own record lists a doubt.", "r²SCAN+rVV10": -0.23, "rev-vdW-DF2": 0.1, "optB88-vdW": 0.03, "RPBE": 1.42}, {"member": "benzotriazole", "note": "benzotriazole → C₆H₄N₃* + ½ H₂ (scission of its N–H bond), up to 4.7 per nm².", "r²SCAN+rVV10": -1.03, "rev-vdW-DF2": -0.71, "optB88-vdW": -0.81, "RPBE": 0.3}, {"member": "ethanedithiol [1,2-ethanedithiol]", "note": "ethanedithiol → C₂H₅S₂* + ½ H₂ (scission of its S–H bond), up to 6.1 per nm².", "r²SCAN+rVV10": -1.85, "rev-vdW-DF2": -1.48, "optB88-vdW": -1.5, "RPBE": -0.29}, {"member": "hexyne [3-hexyne]", "note": "hexyne → C₆H₉* + ½ H₂ (scission of one of its C–H bonds), up to 2.7 per nm².", "r²SCAN+rVV10": -0.95, "rev-vdW-DF2": -0.55, "optB88-vdW": -0.49, "RPBE": 0.91}, {"member": "iPrOH [isopropanol]", "note": "iPrOH → C₃H₇O* + ½ H₂ (scission of its O–H bond), up to 3.4 per nm².", "r²SCAN+rVV10": -0.74, "rev-vdW-DF2": -0.41, "optB88-vdW": -0.53, "RPBE": 0.59}, {"member": "imidazole", "note": "imidazole → C₃H₃N₂* + ½ H₂ (scission of one of its C–H bonds), up to 6.1 per nm².", "r²SCAN+rVV10": -0.74, "rev-vdW-DF2": -0.48, "optB88-vdW": -0.49, "RPBE": 0.42}, {"member": "nPrCOOH [butanoic acid]", "note": "nPrCOOH → C₄H₇O₂* + ½ H₂ (scission of its O–H bond), up to 6.1 per nm².", "r²SCAN+rVV10": -0.94, "rev-vdW-DF2": -0.63, "optB88-vdW": -0.78, "RPBE": 0.32}, {"member": "phenol", "note": "phenol → C₆H₅O* + ½ H₂ (scission of its O–H bond), up to 4.7 per nm².", "r²SCAN+rVV10": -0.79, "rev-vdW-DF2": -0.28, "optB88-vdW": -0.31, "RPBE": 1.32}, {"member": "pyridine", "note": "pyridine → C₅H₄N* + ½ H₂ (scission of one of its C–H bonds), up to 4.7 per nm². Its own record lists a doubt.", "r²SCAN+rVV10": -0.44, "rev-vdW-DF2": -0.2, "optB88-vdW": -0.22, "RPBE": 0.77}, {"member": "pyrrole", "note": "pyrrole → C₄H₄N* + ½ H₂ (scission of its N–H bond), up to 4.0 per nm². Its own record lists a doubt.", "r²SCAN+rVV10": -0.52, "rev-vdW-DF2": -0.14, "optB88-vdW": -0.16, "RPBE": 1.03}, {"member": "tBuCOOH [pivalic acid]", "note": "tBuCOOH → C₅H₉O₂* + ½ H₂ (scission of its O–H bond), up to 3.4 per nm².", "r²SCAN+rVV10": -0.93, "rev-vdW-DF2": -0.63, "optB88-vdW": -0.78, "RPBE": 0.2}, {"member": "thiophene", "note": "thiophene → C₄H₃S* + ½ H₂ (scission of one of its C–H bonds), up to 4.7 per nm². Its own record lists a doubt.", "r²SCAN+rVV10": -0.26, "rev-vdW-DF2": 0.07, "optB88-vdW": 0.07, "RPBE": 1.12}, {"member": "triazole [1,2,4-triazole]", "note": "triazole → C₂H₂N₃* + ½ H₂ (scission of its N–H bond), up to 5.4 per nm².", "r²SCAN+rVV10": -0.91, "rev-vdW-DF2": -0.66, "optB88-vdW": -0.74, "RPBE": 0.11}]}, {"quantity": "the mean energy of adding a molecule, up to the full layer, in eV", "methods_and_checks": ["Plane-wave PAW DFT on slabs in the DFT code, with no zero-point terms. Learned potentials proposed the packings, r²SCAN+rVV10 relaxed them, and any other method is a single point on those. Each energy is that of its own equation, and the full layer is by our own criterion. A lower packing may exist. This method's transition states missed our check against measurements: r²SCAN+rVV10 put 18 of 19, mostly of small molecules on silicon and metals, lower against the gas than experiments do, and was off by 0.38 eV on average (76% of their mean size, or 3.7 decades in a rate at 250 °C), and rev-vdW-DF2 by 0.30 eV (59%). A second check judged r²SCAN+rVV10's mean errors by pass marks that we fixed beforehand. Its measurements are mostly of small molecules, and its desorptions mostly of weakly bound ones, near 200 K. The 55 free-energy barriers to desorption from metals were 22% off, mostly too high, which passes, but is no better than guessing one value for all (rev-vdW-DF2 was 30% off, mostly too low, and misses). Without Au and Ag r²SCAN+rVV10's error is 32%, which would miss. The 31 on bare oxides and graphite were 18% off, which passes (rev-vdW-DF2 was 29% off, and misses). The 20 prefactors of desorption were 1.5 decades off, mostly too high, which only just passes, but is no better than guessing one value for all. The 16 free-energy barriers to a first reaction on metals were 26% off, mostly too low, which misses (rev-vdW-DF2 was 26% off, mostly too low, and misses). The 14 free-energy barriers to a layer's decomposition on metals were 51% off, mostly too high, which misses, and is no better than guessing one value for all (rev-vdW-DF2 was 50% off, and misses). The worst was four times too high, in a perfect layer that left its fragments no free site, and 3 more layers gave no value. The 10 chances that a precursor reacts at a collision were 4.2 decades off, too high in 8, which misses, and is no better than guessing one value for all (rev-vdW-DF2 was 4.0 decades off, too high in 8, and misses). About half of those references are our estimates from the dose that saturates a face, whereas the calculation is for its best site. The 12 chances that H₂ or CH₄ reacts at a collision with a metal were 1.6 decades off, too high in 12, which passes (rev-vdW-DF2 was 1.0 decades off, too high in 10, and passes). The 43 full layers' densities were 27% off, which misses. On metals the outcome was right for 42 of 43 molecules that react on heating, and 18 of 27 that leave whole, which misses. Another 5 of its slowest cases hadn't ended. No rate was checked for a precursor of Mo, Ru or Hf, on a native oxide, or for any precursor on a layer. The agreement is also counted without RPBE, for lack of a dispersion term. These are calculated steps on ideal slabs, and no forecast of whether or where a film grows, even where the methods agree. A rule that we built on such steps called 22 of 50 published cases of selective deposition rightly (44%), where always saying “no selectivity” gets 25."], "members": [{"member": "AcOH [acetic acid]", "note": "AcOH → C₂H₃O₂* + ½ H₂ (scission of its O–H bond), up to 6.7 per nm².", "r²SCAN+rVV10": -0.89, "rev-vdW-DF2": -0.56, "optB88-vdW": -0.72, "RPBE": 0.5}, {"member": "BuCCH [1-hexyne]", "note": "BuCCH → C₆H₉* + ½ H₂ (scission of its C–H bond), up to 6.1 per nm².", "r²SCAN+rVV10": -1.18, "rev-vdW-DF2": -0.89, "optB88-vdW": -1.02}, {"member": "BuCHCH₂ [1-hexene]", "note": "BuCHCH₂ → C₆H₁₁* + ½ H₂ (scission of one of its C–H bonds), up to 2.7 per nm². Its own record lists a doubt.", "r²SCAN+rVV10": -0.25, "rev-vdW-DF2": 0.02, "optB88-vdW": -0.06, "RPBE": 1.44}, {"member": "BuCN [pentanenitrile]", "note": "BuCN → C₅H₈N* + ½ H₂ (scission of one of its C–H bonds), up to 6.1 per nm². Its own record lists a doubt.", "r²SCAN+rVV10": 0.01, "rev-vdW-DF2": 0.23, "optB88-vdW": 0.09, "RPBE": 1.5}, {"member": "BuNH₂ [butylamine]", "note": "BuNH₂ → C₄H₁₀N* + ½ H₂ (scission of its N–H bond), up to 6.1 per nm². Its own record lists a doubt.", "r²SCAN+rVV10": -0.33, "rev-vdW-DF2": -0.13, "optB88-vdW": -0.3, "RPBE": 1.19}, {"member": "BuPO₃H₂ [butylphosphonic acid]", "note": "BuPO₃H₂ → PC₄H₁₀O₃* + ½ H₂ (scission of its O–H bond), up to 5.4 per nm².", "r²SCAN+rVV10": -1.73, "rev-vdW-DF2": -1.31, "optB88-vdW": -1.6, "RPBE": 0.65}, {"member": "BuSH [butanethiol]", "note": "BuSH → C₄H₉S* + ½ H₂ (scission of its S–H bond), up to 6.1 per nm².", "r²SCAN+rVV10": -1.55, "rev-vdW-DF2": -1.26, "optB88-vdW": -1.38, "RPBE": 0.09}, {"member": "CF₃COOH [trifluoroacetic acid]", "note": "CF₃COOH → C₂O₂F₃* + ½ H₂ (scission of its O–H bond), up to 6.1 per nm².", "r²SCAN+rVV10": -1.04, "rev-vdW-DF2": -0.62, "optB88-vdW": -0.83, "RPBE": 0.56}, {"member": "CF₃C₂H₄SH [3,3,3-trifluoropropanethiol]", "note": "CF₃C₂H₄SH → C₃H₄SF₃* + ½ H₂ (scission of its S–H bond), up to 6.1 per nm².", "r²SCAN+rVV10": -1.46, "rev-vdW-DF2": -1.08, "optB88-vdW": -1.21, "RPBE": 0.31}, {"member": "EtI [iodoethane]", "note": "EtI → C₂H₅* + I*, up to 2.7 per nm².", "r²SCAN+rVV10": -1.92, "rev-vdW-DF2": -1.38, "optB88-vdW": -1.38, "RPBE": -0.08}, {"member": "EtOH [ethanol]", "note": "EtOH → C₂H₅O* + ½ H₂ (scission of its O–H bond), up to 4.7 per nm².", "r²SCAN+rVV10": -0.51, "rev-vdW-DF2": -0.23, "optB88-vdW": -0.35, "RPBE": 0.72}, {"member": "EtSH [ethanethiol]", "note": "EtSH → C₂H₅S* + ½ H₂ (scission of its S–H bond), up to 6.1 per nm².", "r²SCAN+rVV10": -1.39, "rev-vdW-DF2": -1.13, "optB88-vdW": -1.17, "RPBE": -0.12}, {"member": "Et₂S [diethyl sulfide]", "note": "Et₂S → C₄H₉S* + ½ H₂ (scission of one of its C–H bonds), up to 2.7 per nm². Its own record lists a doubt.", "r²SCAN+rVV10": -0.26, "rev-vdW-DF2": -0.01, "optB88-vdW": -0.09, "RPBE": 1.37}, {"member": "Et₂S₂ [diethyl disulfide]", "note": "Et₂S₂ → 2 C₂H₅S*, up to 2.7 per nm².", "r²SCAN+rVV10": -2.92, "rev-vdW-DF2": -2.33, "optB88-vdW": -2.4, "RPBE": -0.56}, {"member": "FC₆H₄NH₂ [4-fluoroaniline]", "note": "FC₆H₄NH₂ → C₆H₅NF* + ½ H₂ (scission of its N–H bond), up to 5.4 per nm². Its own record lists a doubt.", "rev-vdW-DF2": -0.09, "optB88-vdW": -0.27, "RPBE": 1.55}, {"member": "HBpin [pinacolborane]", "note": "HBpin → BC₆H₁₂O₂* + ½ H₂ (scission of its B–H bond), up to 2.7 per nm².", "r²SCAN+rVV10": -0.52, "rev-vdW-DF2": -0.25, "optB88-vdW": -0.4, "RPBE": 1.15}, {"member": "HCOOH [formic acid]", "note": "HCOOH → CHO₂* + ½ H₂ (scission of its O–H bond), up to 6.7 per nm².", "r²SCAN+rVV10": -0.83, "rev-vdW-DF2": -0.49, "optB88-vdW": -0.61, "RPBE": 0.38}, {"member": "Hacac [acetylacetone (enol)]", "note": "Hacac → C₅H₇O₂* + ½ H₂ (scission of its O–H bond), up to 2.7 per nm².", "r²SCAN+rVV10": -0.71, "rev-vdW-DF2": -0.27, "optB88-vdW": -0.5, "RPBE": 1.22}, {"member": "HexSH [hexanethiol]", "note": "HexSH → C₆H₁₃S* + ½ H₂ (scission of its S–H bond), up to 6.1 per nm².", "r²SCAN+rVV10": -1.75, "rev-vdW-DF2": -1.44, "optB88-vdW": -1.63, "RPBE": 0.17}, {"member": "Hhfac [hexafluoroacetylacetone (enol)]", "note": "Hhfac → C₅HO₂F₆* + ½ H₂ (scission of its O–H bond), up to 2.7 per nm².", "r²SCAN+rVV10": -0.97, "rev-vdW-DF2": -0.42, "optB88-vdW": -0.77, "RPBE": 1.25}, {"member": "Hthd [2,2,6,6-tetramethyl-3,5-heptanedione (enol)]", "note": "Hthd → C₁₁H₁₉O₂* + ½ H₂ (scission of its O–H bond), up to 1.3 per nm².", "r²SCAN+rVV10": -0.92, "rev-vdW-DF2": -0.38, "optB88-vdW": -0.7, "RPBE": 1.65}, {"member": "IMe [1,3-dimethylimidazol-2-ylidene]", "note": "IMe → C₅H₇N₂* + ½ H₂ (scission of one of its C–H bonds), up to 3.4 per nm².", "r²SCAN+rVV10": -1.02, "rev-vdW-DF2": -0.72, "optB88-vdW": -0.81, "RPBE": 0.85}, {"member": "IiPr [1,3-diisopropylimidazol-2-ylidene]", "note": "IiPr → IiPr*, up to 1.3 per nm².", "r²SCAN+rVV10": -2.21, "rev-vdW-DF2": -1.89, "optB88-vdW": -2.09, "RPBE": -0.12}, {"member": "MeSH [methanethiol]", "note": "MeSH → CH₃S* + ½ H₂ (scission of its S–H bond), up to 6.1 per nm².", "r²SCAN+rVV10": -1.28, "rev-vdW-DF2": -1.02, "optB88-vdW": -1.04, "RPBE": -0.17}, {"member": "MeSO₃H [methanesulfonic acid]", "note": "MeSO₃H → CH₃SO₃* + ½ H₂ (scission of its O–H bond), up to 5.4 per nm².", "r²SCAN+rVV10": -1.25, "rev-vdW-DF2": -0.83, "optB88-vdW": -1.02, "RPBE": 0.51}, {"member": "NMe₃ [trimethylamine]", "note": "NMe₃ → C₃H₈N* + ½ H₂ (scission of one of its C–H bonds), up to 2.7 per nm². Its own record lists a doubt.", "r²SCAN+rVV10": 0.08, "rev-vdW-DF2": 0.33, "optB88-vdW": 0.29, "RPBE": 1.54}, {"member": "OctPO₃H₂ [octylphosphonic acid]", "note": "OctPO₃H₂ → PC₈H₁₈O₃* + ½ H₂ (scission of its O–H bond), up to 5.4 per nm².", "r²SCAN+rVV10": -2.07, "rev-vdW-DF2": -1.62, "optB88-vdW": -2.07, "RPBE": 0.99}, {"member": "OctSH [1-octanethiol]", "note": "OctSH → C₈H₁₇S* + ½ H₂ (scission of its S–H bond), up to 6.1 per nm².", "r²SCAN+rVV10": -1.91, "rev-vdW-DF2": -1.58, "optB88-vdW": -1.85, "RPBE": 0.44}, {"member": "PhCOOH [benzoic acid]", "note": "PhCOOH → C₇H₅O₂* + ½ H₂ (scission of its O–H bond), up to 5.4 per nm².", "r²SCAN+rVV10": -1.13, "rev-vdW-DF2": -0.76, "optB88-vdW": -1.03, "RPBE": 0.92}, {"member": "PhNMe₂ [N,N-dimethylaniline]", "note": "PhNMe₂ → C₈H₁₀N* + ½ H₂ (scission of one of its C–H bonds), up to 2.0 per nm². Its own record lists a doubt.", "r²SCAN+rVV10": -0.29, "rev-vdW-DF2": -0.06, "optB88-vdW": -0.24, "RPBE": 1.65}, {"member": "PhPO₃H₂ [phenylphosphonic acid]", "note": "PhPO₃H₂ → PC₆H₆O₃* + ½ H₂ (scission of its O–H bond), up to 4.7 per nm².", "r²SCAN+rVV10": -1.82, "rev-vdW-DF2": -1.37, "optB88-vdW": -1.66, "RPBE": 0.58}, {"member": "PhSH [benzenethiol]", "note": "PhSH → C₆H₅S* + ½ H₂ (scission of its S–H bond), up to 5.4 per nm².", "r²SCAN+rVV10": -1.5, "rev-vdW-DF2": -1.16, "optB88-vdW": -1.28, "RPBE": 0.44}, {"member": "Si(nBu)(OH)₃ [butyltrihydroxysilane]", "note": "Si(nBu)(OH)₃ → SiC₄H₁₁O₃* + ½ H₂ (scission of its O–H bond), up to 5.4 per nm².", "r²SCAN+rVV10": -1.47, "rev-vdW-DF2": -1.1, "optB88-vdW": -1.37, "RPBE": 0.92}, {"member": "Si(nPr)(OMe)₃ [trimethoxy(propyl)silane]", "note": "Si(nPr)(OMe)₃ → SiC₆H₁₅O₃* + ½ H₂ (scission of one of its C–H bonds), up to 2.0 per nm². Its own record lists a doubt.", "r²SCAN+rVV10": -0.24, "rev-vdW-DF2": 0.12, "optB88-vdW": -0.12, "RPBE": 2.33}, {"member": "Si(nPr)Cl₃ [trichloro(propyl)silane]", "note": "Si(nPr)Cl₃ → SiC₃H₇Cl₂* + Cl*, up to 2.0 per nm².", "r²SCAN+rVV10": -1.61, "rev-vdW-DF2": -1.11, "optB88-vdW": -1.2, "RPBE": 0.79}, {"member": "SiH₃(nBu) [butylsilane]", "note": "SiH₃(nBu) → SiC₄H₁₁* + ½ H₂ (scission of its Si–H bond), up to 6.1 per nm². Its own record lists a doubt.", "r²SCAN+rVV10": -1.1, "rev-vdW-DF2": -0.8, "optB88-vdW": -0.84, "RPBE": 0.64}, {"member": "SiMe(NMe₂)₃ [tris(dimethylamino)(methyl)silane]", "note": "SiMe(NMe₂)₃ → SiC₇H₂₀N₃* + ½ H₂ (scission of one of its C–H bonds), up to 2.0 per nm². Its own record lists a doubt.", "r²SCAN+rVV10": -0.19, "rev-vdW-DF2": 0.0, "optB88-vdW": -0.26, "RPBE": 1.82}, {"member": "SiMe₂(NMe₂)₂ [bis(dimethylamino)dimethylsilane]", "note": "SiMe₂(NMe₂)₂ → SiC₆H₁₇N₂* + ½ H₂ (scission of one of its C–H bonds), up to 2.0 per nm². Its own record lists a doubt.", "r²SCAN+rVV10": -0.14, "rev-vdW-DF2": 0.18, "optB88-vdW": 0.0, "RPBE": 2.24}, {"member": "SiMe₂(nBu)(NMe₂) [butyl(dimethylamino)dimethylsilane]", "note": "SiMe₂(nBu)(NMe₂) → SiC₈H₂₀N* + ½ H₂ (scission of one of its C–H bonds), up to 1.3 per nm².", "r²SCAN+rVV10": -0.71, "rev-vdW-DF2": -0.27, "optB88-vdW": -0.43, "RPBE": 2.02}, {"member": "SiMe₂(nOct)(NMe₂) [(dimethylamino)dimethyl(octyl)silane]", "note": "SiMe₂(nOct)(NMe₂) → SiC₁₂H₂₈N* + ½ H₂ (scission of one of its C–H bonds), up to 1.3 per nm².", "r²SCAN+rVV10": -1.0, "rev-vdW-DF2": -0.55, "optB88-vdW": -0.84, "RPBE": 2.29}, {"member": "SiMe₂(tBu)(NMe₂) [(tert-butyl)(dimethylamino)dimethylsilane]", "note": "SiMe₂(tBu)(NMe₂) → SiC₈H₂₀N* + ½ H₂ (scission of one of its C–H bonds), up to 2.7 per nm². Its own record lists a doubt.", "r²SCAN+rVV10": -0.03, "rev-vdW-DF2": 0.13, "optB88-vdW": -0.14, "RPBE": 1.98}, {"member": "SiMe₂Cl₂ [dichlorodimethylsilane]", "note": "SiMe₂Cl₂ → SiC₂H₆Cl* + Cl*, up to 2.0 per nm². Its own record lists a doubt.", "r²SCAN+rVV10": -1.33, "rev-vdW-DF2": -0.87, "optB88-vdW": -0.91, "RPBE": 0.7}, {"member": "SiMe₃(NEt₂) [(diethylamino)trimethylsilane]", "note": "SiMe₃(NEt₂) → SiC₇H₁₈N* + ½ H₂ (scission of one of its C–H bonds), up to 1.3 per nm². Its own record lists a doubt.", "r²SCAN+rVV10": -0.05, "rev-vdW-DF2": 0.05, "optB88-vdW": -0.15, "RPBE": 1.63}, {"member": "SiMe₃(NHSiMe₃) [hexamethyldisilazane]", "note": "SiMe₃(NHSiMe₃) → Si₂C₆H₁₈N* + ½ H₂ (scission of one of its C–H bonds), up to 2.7 per nm². Its own record lists a doubt.", "r²SCAN+rVV10": -0.14, "rev-vdW-DF2": 0.13, "optB88-vdW": -0.08, "RPBE": 1.87}, {"member": "SiMe₃(NMe₂) [(dimethylamino)trimethylsilane]", "note": "SiMe₃(NMe₂) → SiC₅H₁₄N* + ½ H₂ (scission of one of its C–H bonds), up to 2.7 per nm². Its own record lists a doubt.", "r²SCAN+rVV10": 0.07, "rev-vdW-DF2": 0.28, "optB88-vdW": 0.11, "RPBE": 1.94}, {"member": "SiMe₃(OMe) [methoxytrimethylsilane]", "note": "SiMe₃(OMe) → SiC₄H₁₁O* + ½ H₂ (scission of one of its C–H bonds), up to 2.7 per nm². Its own record lists a doubt.", "r²SCAN+rVV10": -0.07, "rev-vdW-DF2": 0.22, "optB88-vdW": 0.09, "RPBE": 1.79}, {"member": "SiMe₃Cl [chlorotrimethylsilane]", "note": "SiMe₃Cl → SiC₃H₉* + Cl*, up to 2.0 per nm². Its own record lists a doubt.", "r²SCAN+rVV10": -1.12, "rev-vdW-DF2": -0.68, "optB88-vdW": -0.73, "RPBE": 0.87}, {"member": "SiPh(OMe)₃ [trimethoxy(phenyl)silane]", "note": "SiPh(OMe)₃ → SiC₉H₁₃O₃* + ½ H₂ (scission of one of its C–H bonds), up to 2.0 per nm². Its own record lists a doubt.", "r²SCAN+rVV10": -0.29, "rev-vdW-DF2": 0.09, "optB88-vdW": -0.18, "RPBE": 2.28}, {"member": "acetone", "note": "acetone → C₃H₅O* + ½ H₂ (scission of one of its C–H bonds), up to 4.7 per nm². Its own record lists a doubt.", "r²SCAN+rVV10": -0.2, "rev-vdW-DF2": 0.1, "optB88-vdW": 0.03, "RPBE": 1.31}, {"member": "aniline", "note": "aniline → C₆H₆N* + ½ H₂ (scission of its N–H bond), up to 5.4 per nm². Its own record lists a doubt.", "r²SCAN+rVV10": -0.32, "rev-vdW-DF2": -0.06, "optB88-vdW": -0.22, "RPBE": 1.57}, {"member": "benzaldehyde", "note": "benzaldehyde → C₇H₅O* + ½ H₂ (scission of one of its C–H bonds), up to 4.7 per nm². Its own record lists a doubt.", "r²SCAN+rVV10": -0.37, "rev-vdW-DF2": -0.08, "optB88-vdW": -0.25, "RPBE": 1.44}, {"member": "benzotriazole", "note": "benzotriazole → C₆H₄N₃* + ½ H₂ (scission of its N–H bond), up to 4.7 per nm².", "r²SCAN+rVV10": -1.23, "rev-vdW-DF2": -0.91, "optB88-vdW": -1.11, "RPBE": 0.74}, {"member": "ethanedithiol [1,2-ethanedithiol]", "note": "ethanedithiol → C₂H₅S₂* + ½ H₂ (scission of its S–H bond), up to 6.1 per nm².", "r²SCAN+rVV10": -1.55, "rev-vdW-DF2": -1.27, "optB88-vdW": -1.36, "RPBE": -0.06}, {"member": "hexyne [3-hexyne]", "note": "hexyne → C₆H₉* + ½ H₂ (scission of one of its C–H bonds), up to 2.7 per nm².", "r²SCAN+rVV10": -0.81, "rev-vdW-DF2": -0.41, "optB88-vdW": -0.38, "RPBE": 1.28}, {"member": "iPrOH [isopropanol]", "note": "iPrOH → C₃H₇O* + ½ H₂ (scission of its O–H bond), up to 3.4 per nm².", "r²SCAN+rVV10": -0.67, "optB88-vdW": -0.5, "RPBE": 0.77}, {"member": "imidazole", "note": "imidazole → C₃H₃N₂* + ½ H₂ (scission of one of its C–H bonds), up to 6.1 per nm².", "r²SCAN+rVV10": -0.61, "rev-vdW-DF2": -0.34, "optB88-vdW": -0.4, "RPBE": 0.9}, {"member": "nPrCOOH [butanoic acid]", "note": "nPrCOOH → C₄H₇O₂* + ½ H₂ (scission of its O–H bond), up to 6.1 per nm².", "r²SCAN+rVV10": -0.99, "rev-vdW-DF2": -0.64, "optB88-vdW": -0.87, "RPBE": 0.77}, {"member": "phenol", "note": "phenol → C₆H₅O* + ½ H₂ (scission of its O–H bond), up to 4.7 per nm².", "r²SCAN+rVV10": -0.72, "rev-vdW-DF2": -0.41, "optB88-vdW": -0.62, "RPBE": 0.9}, {"member": "pyridine", "note": "pyridine → C₅H₄N* + ½ H₂ (scission of one of its C–H bonds), up to 4.7 per nm². Its own record lists a doubt.", "r²SCAN+rVV10": -0.34, "rev-vdW-DF2": -0.08, "optB88-vdW": -0.15, "RPBE": 1.25}, {"member": "pyrrole", "note": "pyrrole → C₄H₄N* + ½ H₂ (scission of its N–H bond), up to 4.0 per nm². Its own record lists a doubt.", "r²SCAN+rVV10": -0.37, "rev-vdW-DF2": -0.08, "optB88-vdW": -0.16, "RPBE": 1.13}, {"member": "tBuCOOH [pivalic acid]", "note": "tBuCOOH → C₅H₉O₂* + ½ H₂ (scission of its O–H bond), up to 3.4 per nm².", "r²SCAN+rVV10": -1.0, "rev-vdW-DF2": -0.67, "optB88-vdW": -0.89, "RPBE": 0.67}, {"member": "thiophene", "note": "thiophene → C₄H₃S* + ½ H₂ (scission of one of its C–H bonds), up to 4.7 per nm². Its own record lists a doubt.", "r²SCAN+rVV10": -0.2, "rev-vdW-DF2": 0.02, "optB88-vdW": -0.04, "RPBE": 1.26}, {"member": "triazole [1,2,4-triazole]", "note": "triazole → C₂H₂N₃* + ½ H₂ (scission of its N–H bond), up to 5.4 per nm².", "r²SCAN+rVV10": -0.93, "rev-vdW-DF2": -0.63, "optB88-vdW": -0.74, "RPBE": 0.48}]}]}